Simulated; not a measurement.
{"formula": "Ba2PdCrO6", "space_group": "P-3m1", "property": "relaxed structure and formation energy", "method": {"name": "r²SCAN", "program": "dft", "known_error": "On oxides and halides in our tests, it missed measured formation enthalpies by 0.07 eV per atom and volumes by 1% on average. Its competing phases and elements may have used any of our builds. Put on one zero, their energies agreed within 0.13 meV per atom in nine of ten, but about one magnetic run in fifty ended in another state."}, "notes": ["A learned potential took the relaxation's first steps, and DFT finished it. No distortion of lower symmetry was looked for, except any that an order of spins or orbitals brings, so the crystal may be unstable against one.", "The hull is built from a list of measured and predicted phases of these elements, in the same method. Most of those were relaxed by a learned potential and then loosely by DFT, which in a few left the potential's cell as it was.", "In our tests the cohesive energies of 22 transition metals missed by 0.4 eV per atom on average, and a compound carries its elements' errors in proportion.", "Our list of phases has no other structure of this formula, so none was compared.", "r²SCAN can choose the wrong magnetic order, or give one to a crystal that really has none."], "caution": "Some of these results are doubtful; see the notes after them.", "values": {"formation_energy_eV_per_atom": -2.12, "energy_above_hull_meV_per_atom": 160, "cohesive_energy_eV_per_atom": 4.99, "band_gap_eV": 0.18, "gap_is_direct": false, "least_direct_gap_eV": 0.45, "density_g_per_cm3": 6.2, "volume_Å3_per_atom": 14.17, "magnetic_order": "ferromagnetic", "kind_of_order_is_decided_in_this_method": false, "net_moment_μB_per_formula_unit": 2.0, "dimensions_of_bonding": 3, "is_polar": false, "nearest_neighbours_Å": {"Cr–O": 1.93, "Pd–O": 2.0, "Ba–O": 2.87}, "neighbours": {"Ba": "12 O (6 at 2.87, 3 at 3.03 and 3 at 3.09 Å) [BaO₁₂ anticuboctahedron]", "Pd": "6 O at 2.00 Å and 2 Cr at 2.48 Å [PdO₆ octahedron, angles 82 to 98°]", "Cr": "6 O at 1.93 Å and 2 Pd at 2.48 Å [CrO₆ octahedron, angles 86 to 94°]", "O": "1 Cr at 1.93 Å, 1 Pd at 2.00 Å (Cr–O–Pd 78°) and 4 Ba (2 at 2.87, 1 at 3.03 and 1 at 3.09 Å)"}, "shortest_distances_of_other_pairs_Å": {"Ba–Pd": 3.53, "Ba–Cr": 3.55}, "lowest_mixture_of_other_formulas": [{"formula": "BaCrO4", "space_group": "Pnma", "share_of_atoms": 0.6, "formation_energy_eV_per_atom": -2.583, "structure_is_from": "the Materials Project"}, {"formula": "BaPdO2", "space_group": "Pnma", "share_of_atoms": 0.4, "formation_energy_eV_per_atom": -1.825, "structure_is_from": "our own calculations"}], "energy_above_that_mixture_meV_per_atom": 160}, "structure": {"cell": {"a": 5.739, "c": 4.968}, "sites": [["Ba", "2d", "1/3", "2/3", 0.2452], ["Pd", "1a", 0, 0, 0], ["Cr", "1b", 0, 0, 0.5], ["O", "6i", 0.1531, 0.8469, 0.7377]], "relaxed_in": "r²SCAN", "before_relaxation": {"source": "a calculated one from the Alexandria database", "space_group": "P-3m1", "cell": {"a": 5.821, "c": 5.076}, "sites": [["Ba", "2d", "1/3", "2/3", 0.2409], ["Pd", "1a", 0, 0, 0], ["Cr", "1b", 0, 0, 0.5], ["O", "6i", 0.1532, 0.8468, 0.7385]]}}, "notes_on_the_results": {"notes": ["In a separate calculation of its elastic constants at 0 K, a strain lowered the structure's energy, so it came out mechanically unstable. These values are for it undistorted.", "Through its 12 O, Ba shares faces with 8 Ba, 3 Pd and 3 Cr, and corners with 6 Ba, 3 Pd and 3 Cr. Through its 6 O, Pd shares faces with 6 Ba and 2 Cr, and corners with 6 Ba. Through its 6 O, Cr shares faces with 6 Ba and 2 Pd, and corners with 6 Ba.", "The formation energy is relative to bcc Ba, fcc Pd (ferromagnetic in r²SCAN, unlike the real metal; the moments lower that metal by about 10 meV per Pd atom), antiferromagnetic bcc Cr and O₂ molecules.", "The magnetic order is undecided, since the lowest states are too close to rank with confidence.", "The gap depends on the order: in r²SCAN and on the same k-points, another state, with opposed spins and no net moment, has a gap that is 0.11 eV wider.", "The band gap is indirect, from M to A. Both edges of the gap belong to the majority spin. The least direct gap within one spin lies at A.", "Without a U, the gap in r²SCAN of a compound with moments on an open d shell can be several times too narrow."]}, "run_times": {"relaxation_and_ground_state": ["The learned potential PET-OMat, first guess at the structure, which DFT may not use (10 atoms): 11 s on 4 vCPUs (AMD EPYC).", "r²SCAN single point, 8 runs: from 7 s (10 atoms, 150 k-points, light settings) to 20 s (10 atoms, 384 k-points, spin-polarised) on 4 vCPUs (AMD EPYC), summing to 1.8 min.", "r²SCAN single point, 5 runs (20 atoms, spin-polarised, light settings): from 11 s to 23 s (both of those: 144 k-points) on 16 vCPUs (AMD EPYC), summing to 73 s.", "r²SCAN relaxation (10 atoms, 150 k-points, spin-polarised, 6 steps): 12 s on 16 vCPUs (AMD EPYC).", "r²SCAN single point (20 atoms, 192 k-points, spin-polarised): 25 s on 16 vCPUs (AMD EPYC).", "r²SCAN single point with band energies, 2 runs (10 atoms, 384 k-points, spin-polarised): 11 s (bands at 22 k-points) and 16 s (bands at 115 k-points) on 16 vCPUs (AMD EPYC).", "Together these used 44 vCPU-minutes."]}}